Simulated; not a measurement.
{"material": "amorphous Hf₅₉Si₂₉Y₁₂ oxide", "nominal_atomic_percent": {"Hf": 20.07, "O": 65.99, "Si": 9.86, "Y": 4.08}, "how_its_cells_were_made": "The learned potential PET-MAD-S 1.6 cooled 6 melts of about 100 atoms (starting temperature 4200 to 4500 K) at 93 to 99 K/ps, with its pressure corrected to DFT's, to 45% of their starting temperature, and then to 300 K in a few ps. VASP, in r²SCAN+rVV10 without spin, then relaxed each glass's atoms and volume at 0 K. Springs kept the hot anions from pairing. So fast a quench leaves more disorder than a real glass has, and the composition may really crystallise or unmix.", "cells": 6, "density": {"method": "The volume that VASP's r²SCAN+rVV10 gave after the learned potential's quench.", "known_error": "It was 4% from the measured density (root mean square) in 45 oxide glasses and dense films.", "g_per_cm3": 6.88}, "thermal_conductivity": {"method": "Calculated by the harmonic theory of Allen and Feldman, in r²SCAN+rVV10 without spin, by our plane-wave PAW DFT code. That relaxed each cell's atoms again at its volume, to 0.003 eV/Å, and found its force constants by perturbation theory, at 500 eV and Γ. They were interpolated to 4×4×4 wavevectors, with the long-ranged forces of the Born charges. A mode's diffusivity sums its couplings to the others by the heat flux, and we gave that sum's delta function a Gaussian's standard deviation of 1.2 to 1.3 meV, which is four spacings of the lower half of the modes. The modes have Bose–Einstein statistics, and the structure is frozen at every temperature. Anharmonicity, the long free paths of sound waves, any electrons' heat and a film's interfaces are left out.", "known_error": "It usually reads low, and it failed its check on films. For about 55 bulk oxide glasses at room temperature, it gave a median 0.8 of the measured value, and 0.65 to 1.1 for eight in ten. About a quarter of those were measured as diffusivities, which we multiplied by our own heat capacities. For 19 oxide and nitride films the median was 0.8 too, but that range was 0.5 to 1.6, and it predicted the changes between one laboratory's films no better than assuming none. In–Zn and In–Ga–Zn oxides read 0.45 to 0.75, and no oxide of Hf or Zr could be checked. Other temperatures are nearly unchecked, and the cold values can be much lower still, as Si₃N₄'s was at 100 K.", "numerical_tests": "In tests on three to fourteen oxide cells each, other k-points, a higher cutoff or HSE06 moved the value at 300 K by under 2%. Twice the atoms moved Al₂O₃'s by 2%, and SiO₂'s by −1 ± 8%. VASP's force constants, with our own sum, agreed within 3% in two cells.", "cautions": ["Some of these results are doubtful; see the notes after them."], "at_300_k_w_per_m_k": 0.704, "its_standard_error_over_the_cells": 0.01, "by_cell_at_300_k_w_per_m_k": {"1": 0.675, "2": 0.718, "3": 0.687, "4": 0.725, "5": 0.681, "6": 0.74}, "thermal_diffusivity_at_300_k_mm2_per_s": 0.305, "by_temperature_w_per_m_k": {"100 K": 0.36, "150 K": 0.488, "200 K": 0.584, "250 K": 0.653, "300 K": 0.704, "400 K": 0.771, "500 K": 0.81, "600 K": 0.834}, "notes_on_the_results": {"cautions": ["In cell 4, some interpolated modes away from Γ are imaginary, and are left out."]}}, "minimum_thermal_conductivity": {"method": "Cahill and Pohl's formula, for comparison, with the speeds of sound from Voigt's averages of VASP's r²SCAN+rVV10 elastic constants. For those a learned potential proposed how the ions follow a strain.", "known_error": "For about 75 oxides and nitrides, the value at 300 K was a median 1.0 times the measured one, and 0.7 to 1.6 for eight in ten. Such cells' Young's moduli average about a fifth under the measured ones, so the speeds are probably a tenth low.", "longitudinal_and_transverse_speeds_km_per_s": [4.71, 2.58], "at_300_k_w_per_m_k": 0.91, "at_high_temperature_w_per_m_k": 1.0}, "thermodynamics": {"method": "Our harmonic sums over the same r²SCAN+rVV10 modes of our DFT code, at constant volume.", "known_error": "They weren't checked against measurements. They leave out anharmonicity, expansion, the glass transition and the configurational entropy.", "heat_capacity_j_per_g_k": {"100 K": 0.137, "150 K": 0.206, "200 K": 0.261, "250 K": 0.303, "300 K": 0.336, "400 K": 0.38, "500 K": 0.407, "600 K": 0.424}, "vibrational_entropy_at_300_k_j_per_k_and_mole_of_atoms": 18.6, "zero_point_energy_mev_per_atom": 77.6}, "vibrations": {"method": "Our sums over the same harmonic r²SCAN+rVV10 modes and Allen–Feldman diffusivities of our DFT code, with the cells pooled. A participation ratio is 1 where all atoms share a mode's energy equally.", "known_error": "They weren't checked against measurements. In four cells of various glasses, VASP's wavenumbers agreed within about 5 cm⁻¹ (root mean square). So small a cell describes the lowest band poorly, and overstates a localised mode's participation ratio.", "columns": ["per cent of the modes", "their mean diffusivity in mm²/s", "per cent of the conductivity at 300 K", "their mean participation ratio at Γ", "per cent of the infrared intensity at Γ, by the Born charges of every cell"], "by_wavenumber_per_cm": {"0 to 100": [8.8, 0.565, 22.6, 0.21, 0.7], "100 to 200": [17.1, 0.347, 26.3, 0.29, 4.1], "200 to 300": [15.1, 0.255, 15.8, 0.36, 11.4], "300 to 400": [12.9, 0.247, 11.7, 0.34, 16.0], "400 to 500": [12.5, 0.252, 10.0, 0.31, 17.1], "500 to 600": [10.9, 0.247, 7.2, 0.29, 12.8], "600 to 700": [6.4, 0.25, 3.5, 0.23, 7.1], "700 to 800": [4.4, 0.155, 1.2, 0.14, 4.5], "800 to 900": [3.7, 0.102, 0.5, 0.09, 7.7], "900 to 1000": [4.6, 0.142, 0.7, 0.11, 9.9], "1000 to 1100": [2.8, 0.177, 0.4, 0.08, 6.6], "1100 to 1200": [0.6, 0.088, 0.0, 0.02, 1.9], "1200 to 1300": [0.1, 0.036, 0.0, 0.02, 0.2]}}, "dielectric_response": {"method": "Perturbation theory in r²SCAN+rVV10 by our DFT code, on a shifted 2×2×2 mesh, with the ions' part from the harmonic modes at Γ. One soft mode can dominate that part in a cell, so these are medians over every cell.", "known_error": "These weren't themselves checked against measurements. In 356 oxide cells both constants were a median 2% above those of a method in VASP, whose static constant erred by about 25% against measured oxides. That one was 1.6 to 1.8 times too high for five of nine films with much La or Zr, and only 0.4 to 0.6 of the four highest measured constants, those of Nb₂O₅, SrTa₂O₆, LaLuO₃ and a bismuth borate.", "electronic_dielectric_constant": 3.64, "static_dielectric_constant": 14.1, "mean_born_charges_e": {"Hf": 4.79, "O": -2.21, "Si": 3.48, "Y": 3.88}}, "run_times": ["r²SCAN+rVV10 relaxation, perturbation theory with a field and Allen–Feldman sums in our DFT code, 6 runs (97 to 100 atoms): 656 to 733 s each on 16 vCPUs (AMD EPYC)."]}